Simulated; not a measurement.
{"formula": "AuH3SI3", "space_group": "Pc", "property": "Mössbauer parameters", "of": {"nucleus": "197Au"}, "method": {"name": "r²SCAN+rVV10", "program": "dft", "known_error": "Those of linear gold(I) were 11 to 38% too small, and those of square-planar gold(III) up to 1.9 mm/s off, most of all where the measured one is near zero."}, "notes": ["Spin–orbit coupling is left out, which can move the gradients at and beside Au and I. In our tests it moved some heavy elements' by next to nothing, and Bi's in Bi₂Se₃ by over half."], "structure": {"cell": {"a": 5.662, "b": 8.122, "c": 8.592, "beta": 92.67}, "sites": [["Au", "2a", 0, 0.249, 0], ["H", "2a", 0.3083, 0.161, 0.4216], ["H", "2a", 0.3153, 0.3541, 0.5722], ["H", "2a", 0.5369, 0.1614, 0.608], ["S", "2a", 0.4817, 0.2656, 0.488], ["I", "2a", 0.0136, 0.4978, 0.1993], ["I", "2a", 0.4996, 0.2434, 0.997], ["I", "2a", 0.9821, 0.0003, 0.3018]], "relaxed_in": "r²SCAN+rVV10", "starting_structure": "a calculated one from the Alexandria database"}, "values": {"sites": {"Au": {"isomer_shift_mm_per_s": null, "quadrupole_splitting_mm_per_s": -2.06, "Vzz_1e21_V_per_m2": -19.2, "asymmetry": 0.24, "Vzz_axis": "towards a neighbouring I"}}}, "ground_state": {"method": "r²SCAN+rVV10", "program": "dft", "energy_above_hull_meV_per_atom": 0, "magnetic_order": "none"}, "notes_on_the_results": {"notes": ["The parameters are for atoms at rest. Velocities are for the γ ray of 77.3 keV. The splitting has the sign of eQVzz, for the ground level's tabulated quadrupole moment Q of +547 mb (Stone, IAEA, INDC(NDS)-0833, 2021).", "At Au the isomer shift comes out as +0.35 mm/s.", "By Löwdin's projections in the DFT code, Au's d orbitals hold 9.63 electrons, and dxy + dx²−y² − (dxz + dyz)/2 − dz² is +0.16, with z along the axis of Vzz. These counts move charge from anions to cations, so they compare only between sites with like neighbours, and to about 0.03 electron. A positive imbalance makes Vzz more positive, but uneven p orbitals, which aren't counted, often outweigh it.", "The isomer shift is against a source in Pt, from the density at the nucleus by a straight line that is fitted to the measured shifts of 12 sites. It misses those by nearly a fifth of their range, so the shift isn't given as a value.", "The remaining notes are on the crystal's structure and ground state.", "The crystal's relaxation began in space group P1 with 16 atoms in the primitive cell, and ended within 0.03 Å of the higher symmetry of space group Pc."]}, "run_times": {"this_property": ["r²SCAN+rVV10 single point with electric field gradients (16 atoms, 480 k-points): 3.1 min on 16 vCPUs (Intel Xeon).", "r²SCAN+rVV10 single point with electric field gradients on a coarser k-mesh as a check (16 atoms, 216 k-points): 3.1 min on 4 vCPUs (Intel Xeon).", "r²SCAN+rVV10 single point (16 atoms, 216 k-points): 83 s on 16 vCPUs (Intel Xeon).", "Together these used 85 vCPU-minutes."]}}